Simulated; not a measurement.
{"material": "amorphous SiO₂/largely crystalline HfO₂ with an oxide layer of 50% Li and 50% Lu", "family": "dipole layers between amorphous silica and largely crystalline hafnia", "design": {"dopant": "Li", "codopant": "Lu", "share": 50}, "added_cations_1e14_per_cm2": {"Li": 3.63, "Lu": 3.63}, "method": "Learned potentials made this structure. NEP89 quenched the two films, and PET-MAD relaxed them, and then, with every mass set to 25 u, melted the middle of the stack at 5000 K, held it at 3200 K for 4.5 ps, cooled it to 1400 K in 9 ps and then to 100 K, and relaxed it. r²SCAN at 500 eV (PAW, Γ point, dipole correction) then relaxed it for up to 12 steps, towards 0.12 eV/Å. Atoms tagged 0 stayed where the potentials put them, and those tagged 2 moved as one body. The undoped stacks' and crystalline oxides' values were calculated beforehand in the DFT code, with the same PAW files. A threshold shift is the vacuum step of a blank, which is the same stack with a layer of HfO₂, less this stack's.", "check_against_measurements": "This method missed its check: for six elements, differences between mean shifts were 0.32 V off, where 0.25 was allowed and predicting no change gives 0.44. That supports a large change's direction, and not its size. The other quantities are unchecked. No measured shift was compared for Li. No measured shift was compared for Lu.", "limits": "There is no silicon channel, gate metal or fixed charge, and the layer was put at the interface by hand. The potentials have no explicit long-range electrostatics. PET-MAD's energies favour large dipoles more than r²SCAN's do, so it probably exaggerates differences between layers. The slab's free faces can set its gap. The melt's height is fixed by an assumed volume for each oxide, which the added thickness mostly repeats.", "note": "This is one small glass. Its step scatters from glass to glass by 0.6 to 1.2 V, depending on the layer, so only the mean of many is a prediction. A state's shares are as the DFT code divides it among the atoms, and another division would give other shares.", "zero_of_the_shifts": "The blank only adds HfO₂ to HfO₂, which should shift nothing, yet its vacuum step lies 0.26 ± 0.05 V from that of the stack with no layer, for an unknown cause. So the zero of these shifts is unsure by about that much, and those from the blank were mostly more negative than the measured ones.", "threshold_shift_of_all_cells_V": {"mean": -0.632, "standard_error": 0.084, "cells": 128, "mean_from_the_stack_with_no_layer": -0.367}, "r2SCAN": {"vacuum_step_hafnia_less_silica_eV": -0.708, "slab_gap_eV": 4.147, "highest_filled_state_shares": {"O": 0.95, "Si": 0.0, "Hf": 0.04, "Li": 0.0, "Lu": 0.0}, "lowest_empty_state_shares": {"O": 0.53, "Si": 0.35, "Hf": 0.07, "Li": 0.03, "Lu": 0.02}, "threshold_shift_V": -0.68, "largest_force_left_eV_per_angstrom": 0.093, "dopants": {"Li": {"effective_coordination_number": 3.08, "oxygen_bond_angstrom": 1.948, "share_of_its_oxygens_on_Si": 0.83, "share_of_its_oxygens_on_Hf": 0.33}, "Lu": {"effective_coordination_number": 5.55, "oxygen_bond_angstrom": 2.22, "share_of_its_oxygens_on_Si": 0.71, "share_of_its_oxygens_on_Hf": 0.38}}, "Si_O_Si_bridges": 40, "oxygens_on_one_Si": 16, "O_O_bonds": 0}, "structure_from_the_learned_potentials": {"cell_angstrom": [10.5, 10.5, 28.0], "elements": "O O O Si O O Si Si O O O O O O Si O O Si Si O O O Si O O Si Si Si Si O O O Si Si O O O O O O O O O Si O Si O O O O O O Si Si Si O Si O Si O Si O O Si O Si Si O O O O O O O Hf O O O Hf O O O Hf O O O O Hf Hf Hf O Hf Hf Hf O Hf Hf O Hf O Hf Hf O O O Hf Hf O O O O O Hf O O O Hf O O O Hf Hf O Hf O Hf Hf O O O O O O O O O Hf O O O O O O O O O Li Lu Li Lu O Li O O Lu O O Lu Li O", "tags": "0010101110110011100001100000111101010111100011001100110001111111000011002121222112111212221121211121112122122111121222122221211111122211222212121111111111111111", "positions_angstrom": [[1.993, 1.491, 8.932], [4.124, 2.274, 7.535], [0.018, 9.705, 12.505], [9.264, 4.665, 6.011], [5.762, 8.751, 10.03], [5.684, 2.677, 5.504], [5.502, 10.249, 9.459], [3.71, 1.314, 11.645], [7.079, 0.604, 9.966], [8.797, 4.752, 7.566], [6.041, 7.328, 12.322], [0.795, 5.849, 9.915], [2.145, 7.383, 7.996], [10.11, 0.345, 8.688], [5.189, 4.631, 9.896], [8.965, 9.331, 10.478], [5.626, 3.926, 11.293], [0.971, 0.713, 7.925], [4.201, 2.12, 5.93], [4.209, 0.537, 5.568], [8.827, 8.846, 6.021], [2.827, 2.599, 11.472], [8.582, 10.397, 9.327], [0.707, 1.694, 6.642], [6.186, 9.282, 6.0], [2.077, 8.446, 6.763], [9.853, 7.606, 6.331], [4.667, 9.713, 6.388], [5.811, 0.681, 13.628], [2.818, 8.551, 14.024], [9.42, 2.274, 12.273], [6.474, 4.65, 8.889], [0.854, 7.152, 8.96], [9.687, 3.608, 13.148], [7.365, 2.613, 7.635], [5.012, 1.756, 12.606], [4.688, 10.034, 7.977], [4.484, 0.683, 10.31], [10.252, 7.2, 11.964], [0.842, 8.431, 10.022], [2.891, 0.1, 12.386], [10.065, 7.369, 7.957], [2.804, 2.816, 5.357], [7.881, 3.848, 8.552], [7.474, 6.564, 14.296], [1.471, 2.763, 15.009], [1.689, 9.894, 7.367], [1.978, 3.761, 7.634], [2.108, 5.636, 12.28], [4.819, 6.208, 10.208], [3.549, 8.567, 6.087], [7.71, 10.076, 8.024], [3.667, 9.221, 12.85], [0.703, 5.861, 11.586], [2.926, 2.761, 8.502], [8.186, 3.61, 5.338], [1.425, 3.113, 6.248], [3.74, 8.224, 11.569], [5.908, 6.843, 13.904], [5.156, 9.752, 13.22], [5.123, 7.586, 11.01], [10.206, 4.62, 11.953], [7.31, 0.833, 13.071], [10.317, 8.717, 11.263], [9.304, 6.249, 5.594], [7.235, 2.443, 6.012], [7.643, 9.903, 6.413], [7.726, 0.898, 5.722], [8.481, 3.241, 9.903], [3.821, 3.855, 9.387], [0.268, 4.088, 5.678], [0.856, 7.983, 5.779], [8.217, 4.615, 22.61], [6.554, 6.248, 16.876], [1.672, 2.862, 22.234], [6.784, 1.316, 18.341], [8.214, 1.115, 22.605], [0.201, 9.863, 20.848], [9.587, 8.112, 21.135], [4.245, 2.866, 17.122], [5.528, 1.132, 15.12], [0.199, 2.864, 20.846], [5.341, 8.104, 17.129], [9.249, 9.853, 17.079], [9.322, 3.027, 16.984], [2.924, 9.87, 20.65], [6.768, 8.047, 18.69], [1.673, 9.863, 22.236], [1.673, 6.361, 22.229], [6.924, 6.362, 22.237], [1.15, 6.326, 17.033], [2.785, 2.808, 18.541], [4.339, 8.115, 21.132], [2.659, 9.842, 18.487], [2.967, 8.115, 22.602], [7.877, 9.897, 18.478], [7.89, 6.365, 18.564], [2.846, 3.14, 14.35], [6.92, 2.862, 22.234], [4.077, 1.056, 18.965], [7.979, 2.916, 18.516], [0.15, 4.599, 17.442], [0.524, 1.114, 22.662], [6.747, 4.589, 18.847], [2.968, 4.612, 22.6], [9.587, 1.113, 21.134], [0.065, 8.158, 17.14], [5.776, 8.116, 22.662], [5.449, 2.862, 20.844], [1.589, 1.158, 18.566], [9.23, 1.175, 19.002], [1.58, 4.525, 18.828], [5.229, 0.944, 17.06], [2.926, 6.364, 20.646], [3.957, 6.298, 16.985], [5.452, 6.364, 20.847], [4.334, 1.112, 21.134], [0.526, 4.616, 22.66], [8.269, 4.023, 13.789], [8.175, 9.863, 20.651], [6.922, 9.863, 22.234], [9.585, 4.613, 21.135], [8.218, 8.113, 22.608], [5.251, 4.667, 17.409], [0.526, 8.11, 22.66], [2.627, 6.413, 18.546], [7.815, 5.006, 15.505], [0.86, 1.247, 15.003], [10.338, 8.148, 15.144], [1.323, 9.721, 16.777], [1.526, 8.147, 18.736], [8.174, 6.363, 20.652], [0.202, 6.362, 20.84], [5.775, 4.613, 22.659], [0.259, 3.701, 14.373], [4.049, 4.635, 19.039], [4.338, 4.613, 21.13], [5.773, 1.112, 22.66], [2.92, 2.858, 20.647], [2.966, 1.114, 22.61], [4.066, 8.085, 18.917], [8.171, 2.866, 20.65], [9.298, 7.951, 18.858], [5.454, 9.864, 20.841], [6.751, 3.635, 16.446], [6.502, 9.781, 16.969], [9.19, 7.469, 13.858], [3.637, 4.21, 12.744], [9.152, 0.533, 12.898], [1.093, 9.646, 14.444], [1.462, 3.122, 16.656], [10.172, 3.126, 10.658], [5.311, 7.826, 15.064], [9.345, 4.662, 19.028], [0.021, 1.091, 17.157], [9.092, 5.908, 16.788], [3.994, 9.804, 16.966], [7.194, 2.397, 11.551], [3.542, 6.908, 14.985], [4.915, 5.55, 13.956]]}, "structure_after_r2SCAN": {"cell_angstrom": [10.5, 10.5, 28.0], "elements": "O O O Si O O Si Si O O O O O O Si O O Si Si O O O Si O O Si Si Si Si O O O Si Si O O O O O O O O O Si O Si O O O O O O Si Si Si O Si O Si O Si O O Si O Si Si O O O O O O O Hf O O O Hf O O O Hf O O O O Hf Hf Hf O Hf Hf Hf O Hf Hf O Hf O Hf Hf O O O Hf Hf O O O O O Hf O O O Hf O O O Hf Hf O Hf O Hf Hf O O O O O O O O O Hf O O O O O O O O O Li Lu Li Lu O Li O O Lu O O Lu Li O", "tags": "0010101110110011100001100000111101010111100011001100110001111111000011002121222112111212221121211121112122122111121222122221211111122211222212121111111111111111", "positions_angstrom": [[1.993, 1.491, 8.932], [4.124, 2.274, 7.535], [-0.027, 9.592, 12.442], [9.264, 4.665, 6.011], [5.858, 8.692, 9.932], [5.684, 2.677, 5.504], [5.567, 10.208, 9.421], [3.715, 1.194, 11.561], [7.103, 0.575, 9.974], [8.797, 4.752, 7.566], [6.02, 7.147, 12.153], [0.802, 5.81, 9.854], [2.145, 7.383, 7.996], [10.11, 0.345, 8.688], [5.189, 4.617, 9.818], [8.942, 9.23, 10.4], [5.604, 3.907, 11.212], [0.971, 0.713, 7.925], [4.201, 2.12, 5.93], [4.209, 0.537, 5.568], [8.827, 8.846, 6.021], [2.822, 2.461, 11.325], [8.584, 10.378, 9.326], [0.707, 1.694, 6.642], [6.186, 9.282, 6.0], [2.077, 8.446, 6.763], [9.853, 7.606, 6.331], [4.667, 9.713, 6.388], [5.826, 0.542, 13.482], [2.859, 8.35, 13.83], [9.545, 2.09, 12.086], [6.476, 4.649, 8.829], [0.854, 7.152, 8.96], [9.673, 3.426, 12.965], [7.365, 2.613, 7.635], [5.023, 1.66, 12.506], [4.688, 10.034, 7.977], [4.497, 0.575, 10.256], [10.184, 7.086, 11.856], [0.862, 8.406, 10.024], [2.907, -0.012, 12.324], [10.065, 7.369, 7.957], [2.804, 2.816, 5.357], [7.881, 3.848, 8.552], [7.477, 6.298, 14.07], [1.357, 2.516, 14.799], [1.689, 9.894, 7.367], [1.978, 3.761, 7.634], [2.081, 5.568, 12.225], [4.798, 6.189, 10.02], [3.549, 8.567, 6.087], [7.71, 10.076, 8.024], [3.7, 9.095, 12.699], [0.68, 5.774, 11.51], [2.926, 2.761, 8.502], [8.186, 3.61, 5.338], [1.425, 3.113, 6.248], [3.757, 8.173, 11.368], [5.916, 6.6, 13.701], [5.208, 9.611, 13.025], [5.144, 7.528, 10.846], [10.222, 4.5, 11.855], [7.337, 0.762, 13.006], [10.267, 8.624, 11.204], [9.304, 6.249, 5.594], [7.235, 2.443, 6.012], [7.643, 9.903, 6.413], [7.726, 0.898, 5.722], [8.478, 3.252, 9.901], [3.803, 3.859, 9.37], [0.268, 4.088, 5.678], [0.856, 7.983, 5.779], [8.068, 4.253, 22.325], [6.448, 5.888, 16.584], [1.524, 2.5, 21.949], [6.66, 0.967, 18.118], [8.066, 0.754, 22.32], [0.053, 9.501, 20.563], [9.439, 7.75, 20.85], [4.139, 2.516, 16.879], [5.459, 0.913, 14.968], [0.051, 2.502, 20.562], [5.229, 7.767, 16.889], [9.127, 9.491, 16.79], [9.225, 2.67, 16.716], [2.776, 9.508, 20.366], [6.644, 7.684, 18.419], [1.525, 9.501, 21.951], [1.525, 6.0, 21.944], [6.776, 6.0, 21.952], [1.036, 5.976, 16.776], [2.649, 2.473, 18.27], [4.191, 7.753, 20.847], [2.532, 9.503, 18.222], [2.819, 7.753, 22.317], [7.767, 9.547, 18.204], [7.765, 6.009, 18.288], [2.701, 2.966, 14.118], [6.772, 2.5, 21.949], [3.938, 0.698, 18.698], [7.843, 2.581, 18.223], [0.034, 4.257, 17.178], [0.376, 0.752, 22.377], [6.604, 4.248, 18.582], [2.819, 4.25, 22.315], [9.439, 0.751, 20.85], [-0.036, 7.818, 16.882], [5.628, 7.755, 22.377], [5.301, 2.5, 20.559], [1.462, 0.821, 18.313], [9.096, 0.814, 18.713], [1.44, 4.183, 18.583], [5.108, 0.589, 16.865], [2.778, 6.002, 20.361], [3.849, 5.962, 16.693], [5.303, 6.003, 20.563], [4.186, 0.75, 20.849], [0.378, 4.254, 22.375], [8.14, 3.733, 13.432], [8.027, 9.501, 20.366], [6.774, 9.501, 21.949], [9.437, 4.251, 20.85], [8.069, 7.751, 22.323], [5.125, 4.316, 17.126], [0.378, 7.748, 22.376], [2.509, 6.06, 18.262], [7.7, 4.679, 15.248], [0.748, 1.008, 14.735], [10.349, 7.814, 14.892], [1.21, 9.419, 16.534], [1.403, 7.803, 18.459], [8.025, 6.001, 20.367], [0.053, 6.0, 20.555], [5.627, 4.251, 22.374], [0.106, 3.522, 14.302], [3.914, 4.303, 18.744], [4.19, 4.251, 20.845], [5.625, 0.75, 22.376], [2.772, 2.497, 20.362], [2.818, 0.753, 22.325], [3.934, 7.727, 18.647], [8.023, 2.505, 20.365], [9.171, 7.592, 18.578], [5.305, 9.502, 20.556], [6.684, 3.288, 16.218], [6.383, 9.444, 16.727], [9.134, 7.214, 13.662], [3.594, 4.07, 12.571], [9.183, 0.44, 12.86], [1.102, 9.376, 14.289], [1.389, 2.798, 16.442], [10.221, 2.969, 10.515], [5.272, 7.572, 14.826], [9.206, 4.309, 18.743], [-0.111, 0.748, 16.906], [8.98, 5.556, 16.511], [3.876, 9.451, 16.704], [7.214, 2.435, 11.59], [3.499, 6.652, 14.713], [4.979, 5.264, 13.796]]}, "run_times": ["melt and quench of 2 cells with the learned potential PET-MAD, 64 runs (160 atoms): 1,886 to 5,383 s each on 4 vCPUs (AMD EPYC, Intel Xeon).", "r²SCAN relaxation, 128 runs (160 atoms): 102 to 1,441 s each on 16 vCPUs (AMD EPYC, Intel Xeon).", "HSE06 single point, 4 runs (160 atoms): 375 to 519 s each on 16 vCPUs (AMD EPYC)."]}